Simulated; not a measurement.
{"formula": "La2CoIrO6", "space_group": "P2_1/c", "property": "surface energy and work function", "of": {"face": "(1 1 -3)", "termination": "O, with 3 O at 0.10 Å beneath it as cut"}, "method": {"name": "r²SCAN on a slab", "program": "The DFT code (and the DFT code for the ground state's spin–orbit coupling)", "known_error": "In our r²SCAN tests on four faces of Fe and Ni, work functions were 0.25 to 1.0 eV too low, and Fe's mean surface energy matched measurement; other magnets' are untested."}, "notes": ["The slab was started in the crystal's magnetic order, and no other was tried at the face.", "The surface stress is rough: in our test on one face of a metal, it went from 0.8 to 1.9 N/m with the mesh and the thickness.", "The moments are sizes, for each element's outermost atoms, however deep those lie. Each is within a sphere whose radius is about 0.4 of its atom's shortest bond, so a change in that bond at the face changes the value by that alone.", "The cut breaks 13.4 La–O (2.43 to 2.72 Å), 4.5 Co–O (2.08 to 2.09 Å) and 4.5 Ir–O (2.01 Å) bonds per nm², for the two new faces together.", "The slab's atoms weren't shaken in DFT, so any distortion that orders the orbitals at the face may have been missed. In our tests with a U on six faces whose ions have a choice of orbitals, shaking lowered two surface energies, by 12 and 23%.", "The slab is bare and stoichiometric. A learned potential (PET-OMat) chose its cut and starting positions, from which r²SCAN relaxed it. A reconstruction may have been missed, and no other thickness was tried.", "The values leave out spin–orbit coupling.", "The remaining notes are on the crystal's structure and ground state.", "The ground state's two gaps alone don't show whether spin–orbit coupling has inverted the bands.", "Without a U, r²SCAN can turn an insulating oxide or halide with moments into a metal.", "The magnetic orders were compared without spin–orbit coupling, which is strong on Ir, and can change which is lowest.", "r²SCAN can give a metal moments that are too large, or that the real one lacks, and can choose the wrong order."], "caution": "Some of these results are doubtful; see the notes after them.", "structure": {"cell": {"a": 5.496, "b": 5.803, "c": 9.506, "beta": 124.78}, "sites": [["La", "4e", 0.2328, 0.055, 0.7484], ["Co", "2a", 0, 0, 0], ["Ir", "2d", 0.5, 0, 0.5], ["O", "4e", 0.1584, 0.203, 0.4543], ["O", "4e", 0.265, 0.7043, 0.4588], ["O", "4e", 0.33, 0.0216, 0.2494]], "relaxed_in": "r²SCAN", "starting_structure": "a calculated one from the Materials Project", "slab": {"atoms": 80, "thickness_A": 11.1, "surface_cell": {"a": 7.99, "b": 11.21, "gamma": 88.0}}}, "values": {"surface_energy_J_per_m2": 1.34, "work_function_eV": 4.59, "tensile_surface_stress_averaged_over_directions_N_per_m": 2.0, "outer_atoms_move_out_from_slab_middle_A": {"O": -0.34}, "moment_within_spheres_of_topmost_atoms_μB": {"Co": 2.54, "Ir": 0.39}, "their_moment_within_spheres_in_the_crystal_μB": {"Co": 2.61, "Ir": 0.43}}, "ground_state": {"method": "r²SCAN", "program": "The DFT code, and the DFT code for spin–orbit coupling, in r²SCAN's locally collinear form", "energy_above_hull_meV_per_atom": 27, "magnetic_order": "ferromagnetic"}, "notes_on_the_results": {"notes": ["In r²SCAN+U (U = 2.3 eV on Co) the crystal has a gap of 0.20 eV. Here it's relaxed and cut without the U, which our slabs keep only for closed shells, or for magnets with a clear gap. The slab's d or f electrons may still have settled in other orbitals than the crystal's, which isn't checked directly.", "Another cut of this face gives 1.31 J/m².", "The remaining notes are on the crystal's structure and ground state.", "The run with the coupling has a gap of 0.16 eV, and the ground state has none without it, where one under 0.05 eV counts as none. With the coupling, single spins ended up to 41° from their starting order and axis, so its changes include that.", "With spin–orbit coupling, Ir's spin density can point many ways within each atom, and r²SCAN has no unique form for that. The run with it takes the locally collinear form, which follows the spin's direction at each point. The gap and Ir's spin can depend strongly on that choice, and on the code. The projected form, which is the DFT code's default and takes only the spin along one axis, tends to give narrower gaps, and the multicollinear form wider ones. None is known to be the most accurate."]}, "run_times": {"this_property": ["The learned potential PET-OMat, first guess at the structure, which DFT may not use (20 atoms): 9 s on 4 vCPUs (AMD EPYC).", "The learned potential PET-OMat, screening and relaxations of candidate slabs, 4 runs (at most 96 atoms): from 1.7 min (1 face) to 9.7 min (14 faces) on 16 vCPUs, summing to 15 min.", "r²SCAN relaxation in a fixed cell (80 atoms, 20 k-points, spin-polarised, cell with vacuum, 7 steps): 20 s on one H100 GPU.", "r²SCAN relaxation in a fixed cell, 4 runs (spin-polarised, cell with vacuum): from 7.0 min (40 atoms, 49 k-points, 7 steps) to 11 min (40 atoms, 35 k-points, 7 steps) on 16 vCPUs, summing to 35 min.", "r²SCAN single point, 7 runs (spin-polarised): from 2.1 min (20 atoms, 840 k-points) to 9.5 min (80 atoms, 35 k-points, cell with vacuum) on 16 vCPUs, summing to 37 min.", "r²SCAN single point (20 atoms, 840 k-points, spin-polarised): 6 s on one H100 GPU.", "r²SCAN single point with band energies (40 atoms, 70 k-points, bands at 29 k-points, spin-polarised, cell with vacuum): 11 min on 16 vCPUs (AMD EPYC).", "Together these used 26 vCPU-hours and 26 s of an H100.", "These runs were for 5 cuts of its faces together."]}}